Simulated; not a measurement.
{"formula": "Y2RhSi2", "space_group": "C2/m", "property": "Raman spectrum", "method": {"name": "harmonic modes at Γ, from force constants by displacements in r²SCAN", "program": "The DFT code, with our own scripts for the modes and their symmetries", "known_error": "In our tests on 8 metals, half of 23 measured Raman lines were met within 2.1%, but three were 13 to 15% off."}, "notes": ["Only a few kinds of bond are examined in naming a mode's motion, so it may also stretch others.", "The lines' areas aren't calculated.", "Scattering by magnons is left out.", "The k-points can move a metal's low modes far: in our tests a denser mesh raised one by half in one metal, and made a large imaginary one real in another.", "The remaining notes are on the crystal's structure and ground state.", "r²SCAN can give a metal moments that are too large, or that the real one lacks, and can choose the wrong order."], "caution": "Some of these results are doubtful; see the notes after them.", "structure": {"cell": {"a": 10.627, "b": 4.199, "c": 10.063, "beta": 119.04}, "sites": [["Y", "4i", 0.0031, 0, 0.1776], ["Y", "4i", 0.1861, 0, 0.6043], ["Rh", "4i", 0.2714, 0, 0.1205], ["Si", "4i", 0.3576, 0, 0.9352], ["Si", "4i", 0.4943, 0, 0.6231]], "relaxed_in": "r²SCAN", "starting_structure": "a calculated one from the Materials Project"}, "values": {"lines_allowed_by_symmetry": 15, "strongest_line_cm-1": null, "strongest_line_percent_of_area": null, "strongest_line_efficiency_1e-9_per_cm_per_sr": null, "total_efficiency_1e-9_per_cm_per_sr": null, "lines": [{"frequency_cm-1": 115, "symmetry": "Ag", "kinetic_energy_and_motion": "Y 66%, Rh 27%"}, {"frequency_cm-1": 125, "symmetry": "Bg", "kinetic_energy_and_motion": "Rh 72%, Y 21%"}, {"frequency_cm-1": 132, "symmetry": "Ag", "kinetic_energy_and_motion": "Y 65%, Rh 26%"}, {"frequency_cm-1": 135, "symmetry": "Ag", "kinetic_energy_and_motion": "Rh 59%, Y 37%"}, {"frequency_cm-1": 145, "symmetry": "Bg", "kinetic_energy_and_motion": "Y 72%, Rh 20%"}, {"frequency_cm-1": 151, "symmetry": "Ag", "kinetic_energy_and_motion": "Y 50%, Rh 45%"}, {"frequency_cm-1": 157, "symmetry": "Bg", "kinetic_energy_and_motion": "Y 98%"}, {"frequency_cm-1": 161, "symmetry": "Ag", "kinetic_energy_and_motion": "Y 62%, Rh 33%"}, {"frequency_cm-1": 182, "symmetry": "Ag", "kinetic_energy_and_motion": "Y 94%"}, {"frequency_cm-1": 257, "symmetry": "Ag", "kinetic_energy_and_motion": "Si 90%; stretches Rh–Si"}, {"frequency_cm-1": 290, "symmetry": "Bg", "kinetic_energy_and_motion": "Si 91%"}, {"frequency_cm-1": 293, "symmetry": "Ag", "kinetic_energy_and_motion": "Si 90%"}, {"frequency_cm-1": 325, "symmetry": "Ag", "kinetic_energy_and_motion": "Si 95%; stretches Rh–Si and Si–Si"}, {"frequency_cm-1": 332, "symmetry": "Ag", "kinetic_energy_and_motion": "Si 94%; stretches Si–Si and Rh–Si"}, {"frequency_cm-1": 348, "symmetry": "Bg", "kinetic_energy_and_motion": "Si 92%; stretches Rh–Si"}], "optical_modes_by_where_symmetry_allows_them": {"Raman": "10Ag + 5Bg", "infrared": "4Au + 8Bu"}}, "ground_state": {"method": "r²SCAN", "program": "dft", "energy_above_hull_meV_per_atom": 0, "magnetic_order": "ferromagnetic"}, "notes_on_the_results": {"notes": ["In r²SCAN the crystal has no gap, so any laser would be in resonance.", "A separate calculation of its harmonic spectrum, by frozen waves, found no imaginary mode at its own wavevectors."]}, "run_times": {"this_property": ["r²SCAN finite-difference Γ-point phonons with their ground state (10 atoms, 480 k-points, spin-polarised): 10 min on 16 vCPUs (AMD EPYC)."]}}